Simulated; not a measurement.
{"title": "A matched pair for the selective deposition of Mo: Mo(cht)(CO)₃, with no inhibitor, on oxidised W and on SiO₂", "precursor": "Mo(cht)(CO)₃ [tricarbonyl(cycloheptatriene)molybdenum]", "co-reactant": "H₂ [hydrogen]", "series": ["Selective deposition: Mo(cht)(CO)₃ [tricarbonyl(cycloheptatriene)molybdenum], with no inhibitor, on two surfaces. The first is each member in turn, and the second is amorphous SiO₂ with 4.1 OH per nm²", "Selective deposition: each precursor, with no inhibitor, on two surfaces. The first is amorphous WO₃ with 4.1 OH per nm² (a model of tungsten's native oxide), and the second is amorphous SiO₂ with 4.1 OH per nm²"], "method": "Plane-wave PAW DFT, on periodic slabs. Learned potentials quenched any glass and proposed the poses and paths, and r²SCAN+rVV10 refined the lowest, so it gives the structures, bond lengths and charges. The other functionals' energies are single points on those structures, with hybrids only where the slab has a gap. A lower pose or path may exist, and only a few sorts of first reaction were searched.", "known_errors": "Such calculations failed our test of whether they predict a measured selectivity. A kinetic rule, which we fixed beforehand, turned their energies into a call of growth on one surface, on the other, or with no selectivity. It was right for 22 of 50 published cases (44%), where always saying “no selectivity” is right for 25. Of the 25 selective cases it got 6 and had 3 backwards, and it called 9 of the other 25 selective. Where all the functionals agreed it was right for 19 of 38. On 24 further cases it got 11, as does that same guess. This tests the slabs, the energies and that rule together, and says nothing of any one energy's accuracy. The simpler comparisons of rates that are given here weren't tested themselves, and neither they nor the methods' agreement should be read as a forecast of whether or where a film grows. Each surface is one small, ideal patch, which is taken to stay as it is. A rate is that of the most reactive site that was found, however scarce, so a face with few such sites can seem as reactive as one with many. Steps, grain boundaries, dirt, later reactions, the precursor's decomposition in the gas and the growth of nuclei are left out, so a ratio of first steps' rates isn't a film's selectivity. This method's transition states missed our check against measurements: r²SCAN+rVV10 put 18 of 19, mostly of small molecules on silicon and metals, lower against the gas than experiments do, and was off by 0.38 eV on average (76% of their mean size, or 3.7 decades in a rate at 250 °C), and rev-vdW-DF2 by 0.30 eV (59%). A second check judged r²SCAN+rVV10's mean errors by pass marks that we fixed beforehand. Its measurements are mostly of small molecules, and its desorptions mostly of weakly bound ones, near 200 K. The 55 free-energy barriers to desorption from metals were 22% off, mostly too high, which passes, but is no better than guessing one value for all (rev-vdW-DF2 was 30% off, mostly too low, and misses). Without Au and Ag r²SCAN+rVV10's error is 32%, which would miss. The 31 on bare oxides and graphite were 18% off, which passes (rev-vdW-DF2 was 29% off, and misses). The 20 prefactors of desorption were 1.5 decades off, mostly too high, which only just passes, but is no better than guessing one value for all. The 16 free-energy barriers to a first reaction on metals were 26% off, mostly too low, which misses (rev-vdW-DF2 was 26% off, mostly too low, and misses). The 14 free-energy barriers to a layer's decomposition on metals were 51% off, mostly too high, which misses, and is no better than guessing one value for all (rev-vdW-DF2 was 50% off, and misses). The worst was four times too high, in a perfect layer that left its fragments no free site, and 3 more layers gave no value. The 10 chances that a precursor reacts at a collision were 4.2 decades off, too high in 8, which misses, and is no better than guessing one value for all (rev-vdW-DF2 was 4.0 decades off, too high in 8, and misses). About half of those references are our estimates from the dose that saturates a face, whereas the calculation is for its best site. The 12 chances that H₂ or CH₄ reacts at a collision with a metal were 1.6 decades off, too high in 12, which passes (rev-vdW-DF2 was 1.0 decades off, too high in 10, and passes). The 43 full layers' densities were 27% off, which misses. On metals the outcome was right for 42 of 43 molecules that react on heating, and 18 of 27 that leave whole, which misses. Another 5 of its slowest cases hadn't ended. No rate was checked for a precursor of Mo, Ru or Hf, on a native oxide, or for any precursor on a layer. The SiO₂ slab isn't in its lowest form. The values here count from the slab as it was prepared, unless they say otherwise.", "definitions": "Energies are electronic ones, in eV, with no zero-point term. A binding energy, a top and a reaction energy count from the surface and the molecule apart, and are negative where they lie lower. A reaction's top is its highest saddle, or what stands in for one, and its products may lie higher still. Its barrier is that top above the whole molecule's bound state, as it's given. No barrier was searched between that state and the gas or a path's start, so the desorption barrier is taken as the binding's size. A reaction's values are those of the site where its path was followed, and its product may lie lower at another. A table of the fastest reaction's rates takes each method's own fastest at each temperature. A star marks what is bound to the surface, and ·H a molecule or ligand that has taken up a hydrogen.", "rates": {"about": "Rates are by transition-state theory, from each named method's energies on r²SCAN+rVV10's structures, with a value for each temperature. The spread is the range of the methods' logarithms. rev-vdW-DF2 and optB88-vdW are close kin, so their agreement shows little. Gases are ideal, with their translation, rigid rotation, symmetry number and spin. Calculated vibrations are r²SCAN+rVV10's harmonic ones, of the whole molecule and of the surface's light atoms that it engages. A small imaginary one counts as real, and any under 50 cm⁻¹ is raised to that. Estimated vibrations come from a rule of ours, which turns a gas's rigid motions into soft vibrations and is fitted to calculated ones, so their prefactors are only typical ones. On 919 calculated states, most of them outside that fit, it misses the free energy's thermal part by 12% on average (about 13-fold in a rate at 280 °C), and by far more with bulky ligands, so it's shifted to match a like calculated state where there is one. Where H₂ meets a precursor's fragment, the estimate for a top or an added product is instead the median of the like calculated ones, which misses those by 7% on average. Every site is taken to cover 0.2 nm², to match the calculated one, to ignore its neighbours and to trap each molecule that strikes it while it's empty. Desorption follows from that by detailed balance. “At once” marks a constant over kT/h, about 10¹³ s⁻¹, where this theory fails and no spread is given. A reaction's rate is how fast an unreacted site is converted for good, if that were its only reaction. A product can fall back until its by-product leaves, or until a further step uses it up, which is assumed to take a second. Only the time that a site spends unreacted is counted, so a rate can exceed that step's. The rate includes the wait for a molecule, so it can't exceed the collisions, and methods that all reach that limit may still differ on the barrier. Tunnelling, other conformers and a weakly bound molecule's free gliding are left out, so the spread isn't the whole error. These are single steps on an ideal face, and not rates of growth.", "celsius": [150, 250, 350], "pressures_Pa": {"precursor": 10, "co-reactant": 100}}, "surfaces": {"oxidised W": {"is": "amorphous WO₃ with 4.1 OH per nm² (a model of tungsten's native oxide)", "note": "This is one patch of 1.5 nm² of one glass, whose sites differ from each other and from other patches'. All of its W is W(VI), where a real native oxide has lower oxides and the metal beneath it, which can take or give electrons.", "slab's_band_edges_from_the_vacuum_eV": {"r²SCAN+rVV10": {"highest_filled": -8.19, "lowest_empty": -5.36}, "HSE06-D3(BJ)": {"highest_filled": -8.97, "lowest_empty": -5.14}}}, "SiO₂": {"is": "amorphous SiO₂ with 4.1 OH per nm²", "note": "This is one patch of 1.5 nm² of one glass, whose sites differ from each other and from other patches'. It has strained small rings, and hollows about 5 Å deep.", "slab's_band_edges_from_the_vacuum_eV": {"r²SCAN+rVV10": {"highest_filled": -8.15, "lowest_empty": -1.93}, "HSE06-D3(BJ)": {"highest_filled": -9.09, "lowest_empty": -1.75}}}}, "precursor_on_the_clean_surfaces": {"oxidised W": {"cell": "1.46 nm², 105 atoms before the gas, 1×1 k-points and 540 eV", "doubts": ["The loss of its triene wasn't among the sorts that were searched, and might be faster than any that is given.", "Some of these results are doubtful; see the notes after them."], "whole_molecule": {"held_by": "1 hydrogen bond between its O and the face's H", "shortest_distances_Å": {"its O to the face's H": 1.8}, "bader_charge_of_the_bound_molecule_e": 0.04, "binding_energy_eV": {"r²SCAN+rVV10": -0.95, "rev-vdW-DF2": -0.8, "optB88-vdW": -1.05, "HSE06-D3(BJ)": -0.84, "spread": "0.25 eV (26%)"}, "vibrations": "calculated", "desorption": {"log10_prefactor_per_second_at_250_C": 18.2, "log10_rate_constant_per_second": {"r²SCAN+rVV10": [8.2, 10.1, 11.4], "rev-vdW-DF2": [10.0, 11.6, 12.6], "optB88-vdW": [7.1, 9.2], "HSE06-D3(BJ)": [9.6, 11.2, 12.3]}}}, "fastest_reaction_by_r²SCAN+rVV10_at_250_C": {"equation": "O–H* + Mo(cht)(CO)₃ → O–Mo(CO)₃(cht·H)*", "doubts": ["Some of these results are doubtful; see the notes after them."], "sort": "addition of the face's O–H to its cht ligand and its Mo", "lengths_at_its_top_Å": {"O–H, parting": 1.28, "H–C, forming": 1.4, "Mo–O, forming": 3.15}, "bader_charge_of_the_gas's_atoms_at_its_end_e": 0.81, "barrier_eV": {"r²SCAN+rVV10": 0.99, "rev-vdW-DF2": 0.96, "optB88-vdW": 0.98, "HSE06-D3(BJ)": 0.77, "spread": "0.22 eV (22%)"}, "top_eV": {"r²SCAN+rVV10": 0.04, "rev-vdW-DF2": 0.16, "optB88-vdW": -0.07, "HSE06-D3(BJ)": -0.07, "spread": "0.23 eV"}, "reaction_energy_eV": {"r²SCAN+rVV10": -1.44, "rev-vdW-DF2": -1.19, "optB88-vdW": -1.53, "HSE06-D3(BJ)": -1.55, "spread": "0.36 eV (25%)"}, "vibrations": "calculated", "log10_prefactor_per_second_at_250_C": 12.6, "notes_on_the_results": {"doubts": ["By r²SCAN+rVV10 at 250 °C its product mostly falls back, so its rate rests on the assumed further step, and would be higher if that is quicker.", "Another proposed path, which might be lower, came to nothing in DFT.", "A path with a saddle 0.10 eV lower was passed over, for its poorer product or its other stages.", "Its reaction energy is that of a lower form of the product, to which no way was calculated."]}}, "log10_rate_of_the_fastest_reaction_per_site_per_second": {"r²SCAN+rVV10": [-1.9, -2.7, -4.6], "rev-vdW-DF2": [-3.4, -5.0, -6.3], "optB88-vdW": [-0.6, -1.7, -3.6], "HSE06-D3(BJ)": [-0.5, -1.6, -3.7], "spread": [2.9, 3.4, 2.7]}, "other_reactions": [{"equation": "Mo(cht)(CO)₃ → Mo(cht)(CO)₂* + CO", "doubts": ["Its top is the highest structure on the lowest way through all that DFT's search calculated, and may be no true saddle."], "r²SCAN+rVV10": {"top_eV": 0.51, "reaction_energy_with_the_by_product_in_the_gas_eV": 0.52}}, {"equation": "Mo(cht)(CO)₃ → C₁₀H₇MoO₃* + H*, by C–H scission", "doubts": ["Some of these results are doubtful; see the notes after them."], "r²SCAN+rVV10": {"top_eV": 1.21, "reaction_energy_eV": 0.32}, "notes_on_the_results": {"doubts": ["At 250 °C its product mostly falls back.", "Its saddle is DFT's version of a proposed path's top, and wasn't joined to the reactants and the product, so a higher one may lie on the way."]}}], "notes_on_the_results": {"doubts": ["D3's coefficients for W switch near these structures, by a step of about 0.13 eV for each such atom, so HSE06-D3(BJ)'s values are less sure."]}}, "SiO₂": {"cell": "1.45 nm², 101 atoms before the gas, 1×1 k-points and 540 eV", "doubts": ["The loss of its triene wasn't among the sorts that were searched, and might be faster than any that is given."], "whole_molecule": {"held_by": "2 hydrogen bonds between its O and the face's H", "shortest_distances_Å": {"its O to the face's H": 1.8}, "its_most_stretched_bond": "Mo–C, by 3%", "bader_charge_of_the_bound_molecule_e": 0.03, "binding_energy_eV": {"r²SCAN+rVV10": -1.15, "rev-vdW-DF2": -1.04, "optB88-vdW": -1.39, "HSE06-D3(BJ)": -1.27, "ωB97M-V": -1.16, "spread": "0.35 eV (30%)"}, "vibrations": "calculated", "desorption": {"log10_prefactor_per_second_at_250_C": 19.2, "log10_rate_constant_per_second": {"r²SCAN+rVV10": [6.8, 9.2, 10.8], "rev-vdW-DF2": [10.3, 11.7], "optB88-vdW": [4.0, 6.9, 8.8], "HSE06-D3(BJ)": [5.3, 8.0, 9.8], "ωB97M-V": [6.7, 9.1, 10.7]}}}, "fastest_reaction_by_r²SCAN+rVV10_at_250_C": {"equation": "O–H* + Mo(cht)(CO)₃ → O–Mo(CO)₃(cht·H)*", "doubts": ["Some of these results are doubtful; see the notes after them."], "sort": "addition of the face's O–H to its cht ligand and its Mo", "lengths_at_its_top_Å": {"O–H, parting": 1.39, "H–C, forming": 1.4, "Mo–O, forming": 3.32}, "bader_charge_of_the_gas's_atoms_at_its_end_e": 0.75, "barrier_eV": {"r²SCAN+rVV10": 1.2, "rev-vdW-DF2": 1.09, "optB88-vdW": 1.13, "HSE06-D3(BJ)": 1.25, "ωB97M-V": 1.19, "spread": "0.16 eV (13%)"}, "top_eV": {"r²SCAN+rVV10": 0.05, "rev-vdW-DF2": 0.05, "optB88-vdW": -0.26, "HSE06-D3(BJ)": -0.03, "ωB97M-V": 0.03, "spread": "0.31 eV"}, "reaction_energy_eV": {"r²SCAN+rVV10": -1.12, "rev-vdW-DF2": -1.01, "optB88-vdW": -1.33, "HSE06-D3(BJ)": -1.15, "ωB97M-V": -1.28, "spread": "0.32 eV (29%)"}, "vibrations": "calculated", "log10_prefactor_per_second_at_250_C": 13.8, "notes_on_the_results": {"doubts": ["By r²SCAN+rVV10 at 250 °C its product mostly falls back, so its rate rests on the assumed further step, and would be higher if that is quicker.", "A path with a saddle 0.14 eV lower was passed over, for its poorer product or its other stages."]}}, "log10_rate_of_the_fastest_reaction_per_site_per_second": {"r²SCAN+rVV10": [-2.2, -4.4, -5.9], "rev-vdW-DF2": [-3.4, -5.5, -6.8], "optB88-vdW": [0.0, -2.3, -4.2], "HSE06-D3(BJ)": [-1.8, -4.1, -5.7], "ωB97M-V": [-1.5, -2.8, -4.5], "spread": [3.4, 3.2, 2.6]}, "other_reactions": [{"equation": "Mo(cht)(CO)₃ → Mo(cht)(CO)₂* + CO", "r²SCAN+rVV10": {"top_eV": 0.68, "reaction_energy_with_the_by_product_in_the_gas_eV": 0.73}}]}}, "co_reactant_on_the_clean_surface": {"oxidised W": {"cell": "1.46 nm², 105 atoms before the gas, 1×1 k-points and 540 eV", "doubts": ["Some of these results are doubtful; see the notes after them."], "whole_molecule": {"held_by": "no bond or hydrogen bond, going by distances", "shortest_distances_Å": {"its H to the face's H": 2.03}, "bader_charge_of_the_bound_molecule_e": 0.01, "binding_energy_eV": {"r²SCAN+rVV10": -0.1, "rev-vdW-DF2": -0.09, "optB88-vdW": -0.11, "HSE06-D3(BJ)": -0.12, "ωB97M-V": -0.1, "spread": "0.03 eV (30%)"}, "vibrations": "calculated", "desorption": {"log10_rate_constant_per_second": {"r²SCAN+rVV10": ["at once", "at once", "at once"], "rev-vdW-DF2": ["at once", "at once", "at once"], "optB88-vdW": ["at once", "at once", "at once"], "HSE06-D3(BJ)": [12.9, 13.0, 13.0], "ωB97M-V": ["at once", "at once", "at once"]}}}, "fastest_reaction_by_r²SCAN+rVV10_at_250_C": {"equation": "OH* + H₂ → H* + H₂O", "doubts": ["Some of these results are doubtful; see the notes after them."], "sort": "condensation of its H–H with the face's O–H group", "lengths_at_its_top_Å": {"H–H, parting": 0.91, "H–O, forming": 1.34, "W–H, forming": 1.92}, "barrier_eV": {"rev-vdW-DF2": 1.65, "optB88-vdW": 1.72, "HSE06-D3(BJ)": 1.66, "ωB97M-V": 1.85}, "top_eV": {"rev-vdW-DF2": 1.56, "optB88-vdW": 1.61, "HSE06-D3(BJ)": 1.53, "ωB97M-V": 1.75}, "reaction_energy_with_the_by_product_in_the_gas_eV": {"r²SCAN+rVV10": 1.24, "rev-vdW-DF2": 1.17, "optB88-vdW": 1.23, "HSE06-D3(BJ)": 0.98, "ωB97M-V": 1.02, "spread": "0.26 eV (21%)"}, "vibrations": "calculated and estimated", "notes_on_the_results": {"doubts": ["A constrained structure stands in for its transition state, so its rate is rough."]}}, "other_reactions": [{"equation": "H₂ → H* + H*", "r²SCAN+rVV10": {"top_eV": 1.65, "reaction_energy_eV": 0.95}, "notes_on_the_results": {"doubts": ["At 250 °C its product mostly falls back."]}}], "notes_on_the_results": {"doubts": ["D3's coefficients for W switch near these structures, by a step of about 0.12 eV for each such atom, so HSE06-D3(BJ)'s values are less sure."]}}}, "co_reactant_on_what_the_precursor_leaves_at_250_C": {"oxidised W": {"the_fragment": "It's the product of O–H* + Mo(cht)(CO)₃ → O–Mo(CO)₃(cht·H)*. The fragment is taken as given. By r²SCAN+rVV10 at 250 °C and 10 Pa it forms at 10^-1.9 s⁻¹ for each site, and falls back at 10^0.8 s⁻¹. That first reaction has doubts of its own. ·H₂ marks a ligand that has taken up two hydrogens. An atom that is called the face's may be the fragment's.", "cell": "1.46 nm², 127 atoms before the gas, 1×1 k-points and 540 eV", "doubts": ["Some of these results are doubtful; see the notes after them."], "whole_molecule": {"held_by": "no bond or hydrogen bond, going by distances", "shortest_distances_Å": {"its H to the face's O": 2.86}, "bader_charge_of_the_bound_molecule_e": 0.0, "binding_energy_eV": {"r²SCAN+rVV10": -0.06, "rev-vdW-DF2": -0.06, "optB88-vdW": -0.09, "HSE06-D3(BJ)": -0.08, "spread": "0.03 eV"}, "vibrations": "calculated", "desorption": {"log10_prefactor_per_second_at_250_C": 11.7, "log10_rate_constant_per_second": {"r²SCAN+rVV10": [12.1, 12.0, 12.0], "rev-vdW-DF2": [12.0, 12.0, 11.9], "optB88-vdW": [11.7, 11.8, 11.7], "HSE06-D3(BJ)": [11.9, 11.8, 11.8], "spread": [0.4, 0.2, 0.3]}}}, "fastest_reaction_by_r²SCAN+rVV10_at_250_C": {"equation": "Mo(CO)₃(cht·H)* + H₂ → Mo(CO)₂(cht·H)(H₂)* + CO", "doubts": ["Some of these results are doubtful; see the notes after them."], "sort": "displacement of the fragment's CO", "lengths_at_its_top_Å": {"Mo–C, parting": 3.28, "Mo–H, forming": 4.64}, "barrier_eV": {"r²SCAN+rVV10": 1.05, "rev-vdW-DF2": 1.05, "optB88-vdW": 1.04, "HSE06-D3(BJ)": 0.99, "spread": "0.06 eV (6%)"}, "top_eV": {"r²SCAN+rVV10": 0.99, "rev-vdW-DF2": 0.99, "optB88-vdW": 0.95, "HSE06-D3(BJ)": 0.91, "spread": "0.08 eV (8%)"}, "reaction_energy_with_the_by_product_in_the_gas_eV": {"r²SCAN+rVV10": 1.01, "rev-vdW-DF2": 1.01, "optB88-vdW": 1.06, "HSE06-D3(BJ)": 0.85, "ωB97M-V": 0.66, "spread": "0.40 eV (40%)"}, "vibrations": "calculated and estimated", "log10_prefactor_per_second_at_250_C": 14.0, "notes_on_the_results": {"doubts": ["An approximate top stands in for its transition state, so its rate is rough.", "Its saddle is DFT's version of a proposed path's top, and wasn't joined to the reactants and the product, so a higher one may lie on the way."]}}, "log10_rate_of_the_fastest_reaction_per_site_per_second": {"r²SCAN+rVV10": [-5.8, -3.4, -1.8], "rev-vdW-DF2": [-5.7, -3.4, -1.8], "optB88-vdW": [-6.3, -3.8, -2.2], "HSE06-D3(BJ)": [-3.9, -1.9, -0.6], "spread": [2.4, 1.9, 1.6]}, "other_reactions": [{"equation": "Mo(CO)₃(cht·H)* + H₂ → MoH(CO)₃* + cht·H₂", "doubts": ["Some of these results are doubtful; see the notes after them."], "r²SCAN+rVV10": {"top_eV": 1.07, "reaction_energy_with_the_by_product_in_the_gas_eV": 1.0, "the_same_with_the_product_settled_to_a_lower_form_which_the_rates_do_not_use_eV": 0.49}, "notes_on_the_results": {"doubts": ["A stretch of its way has no located saddle, and a higher one may lie there.", "Bonds other than its own changed too, and the energies include that."]}}, {"equation": "Mo(CO)₃(cht·H)* + H₂ → MoH(CO)₃(cht·H)* + H*, with that H on an atom that held the fragment, and then MoC₁₀H₁₀O₃ leaves to the gas", "doubts": ["Some of these results are doubtful; see the notes after them."], "r²SCAN+rVV10": {"top_eV": 1.14, "reaction_energy_with_the_by_product_in_the_gas_eV": 1.11}, "notes_on_the_results": {"doubts": ["Its top is a saddle that a separate search of ours found, and wasn't converged again here.", "Its by-product was taken away and the rest relaxed. A short scan of any bond that held it met nothing harder than the reaction itself, but no saddle was searched for, so the rate is an upper limit."]}}], "notes_on_the_results": {"doubts": ["D3's coefficients for W switch near these structures, by a step of about 0.13 eV for each such atom, so HSE06-D3(BJ)'s values are less sure."]}}}, "comparison": {"about": "These are calculated steps on ideal slabs, and no forecast of whether or where a film grows, even where the methods agree. A rule that we built on such steps called 22 of 50 published cases of selective deposition rightly (44%), where always saying “no selectivity” gets 25. What follows comes from the same states as the rates above. The precursor's uptake is how often an empty site gains it for at least a second. Where the bound molecule stays that long, every collision is assumed to count, less any that a calculated saddle before that state turns back. Otherwise it's the collisions times the chance of its likeliest reaction that leaves its central atom there. It has a range where a product can fall back or carry that atom off, or where the whole molecule, if it ignored its neighbours, would fill most sites but leaves within a second, as the further step that uses that state up takes a second or no time. Where r²SCAN+rVV10 has a by-product leave within that second, its calculated exit is the further step, and gives no range.", "log10_of_the_precursor's_uptake_on_oxidised W_over_that_on_SiO₂": {"r²SCAN+rVV10": [0.3, "-1.0 to 1.7", "-3.0 to 4.1"], "rev-vdW-DF2": ["-1.7 to 0.0", "-3.4 to 2.5", "-4.7 to 4.1"], "optB88-vdW": ["-4.8 to -1.0", "-3.1 to 0.6", "-4.5 to 3.3"], "HSE06-D3(BJ)": [1.2, "-0.6 to 2.5", "-2.7 to 4.8"], "spread": [6.0, 2.8, 2.0]}, "at_250_C": "By r²SCAN+rVV10, on oxidised W the precursor is taken up by reacting (O–H* + Mo(cht)(CO)₃ → O–Mo(CO)₃(cht·H)*), at about 10^-3 s⁻¹. On oxidised W that reaction may have an easier way than the one that is given, so the rate may be too low. On SiO₂ the precursor is taken up by reacting (O–H* + Mo(cht)(CO)₃ → O–Mo(CO)₃(cht·H)*), at about 10^-4 s⁻¹, or at about 10^-2 s⁻¹ if that product, which can fall back, is used up at once. On SiO₂ that reaction may have an easier way than the one that is given, so the rate may be too low. Its calculated uptake is left undecided between the two by all 4 methods."}}